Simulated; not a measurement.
{"formula": "EuInBr3", "space_group": "Cmcm", "property": "relaxed structure and formation energy", "method": {"name": "r²SCAN+rVV10", "program": "dft"}, "notes": ["A learned potential took the relaxation's first steps, and DFT finished it. No distortion of lower symmetry was looked for, except any that an order of spins or orbitals brings, so the crystal may be unstable against one.", "The hull is built from a list of measured and predicted phases of these elements, in the same method. Most of those were relaxed by a learned potential and then loosely by DFT, which in a few left the potential's cell as it was.", "A label such as Br1 counts that element's sites, in the structure's order.", "Our list of phases has no other structure of this formula, so none was compared.", "r²SCAN can make the volume of a compound of divalent Eu 5% too small.", "r²SCAN+rVV10 can choose the wrong magnetic order, or give one to a crystal that really has none."], "caution": "Some of these results are doubtful; see the notes after them.", "structure": {"cell": {"a": 4.406, "b": 13.884, "c": 11.041}, "sites": [["Eu", "4a", 0, 0, 0], ["In", "4c", 0, 0.2526, 0.25], ["Br", "4c", 0, 0.9198, 0.25], ["Br", "8f", 0, 0.3589, 0.5532]], "relaxed_in": "r²SCAN+rVV10", "before_relaxation": {"source": "a calculated one from the Alexandria database", "space_group": "Cmcm", "cell": {"a": 4.452, "b": 14.495, "c": 11.164}, "sites": [["Eu", "4a", 0, 0, 0], ["In", "4c", 0, 0.2572, 0.25], ["Br", "4c", 0, 0.9192, 0.25], ["Br", "8f", 0, 0.3639, 0.5549]]}}, "values": {"formation_energy_eV_per_atom": -1.658, "energy_above_hull_meV_per_atom": 42, "cohesive_energy_eV_per_atom": 3.56, "band_gap_eV": 0.57, "gap_is_direct": true, "least_direct_gap_eV": 0.57, "density_g_per_cm3": 4.98, "volume_Å3_per_atom": 33.77, "magnetic_order": "ferromagnetic", "kind_of_order_is_decided_in_this_method": false, "net_moment_μB_per_formula_unit": 7.0, "dimensions_of_bonding": 3, "is_polar": false, "nearest_neighbours_Å": {"Eu–Br": 2.98, "In–Br": 3.2}, "neighbours": {"Eu": "6 Br (2 at 2.98 and 4 at 3.01 Å) [EuBr₆ octahedron, angles 86 to 94°]", "In": "8 Br (2 at 3.20, 4 at 3.46 and 2 at 3.66 Å)", "Br1": "2 Eu at 2.98 Å and 2 In at 3.20 Å", "Br2": "2 Eu at 3.01 Å (94° apart) and 3 In (2 at 3.46 and 1 at 3.66 Å)"}, "lowest_mixture_of_other_formulas": [{"formula": "Eu2InBr5", "space_group": "P2_1/c", "share_of_atoms": 0.8, "formation_energy_eV_per_atom": -1.94, "structure_is_by_analogy": true}, {"formula": "InBr", "space_group": "Cmcm", "share_of_atoms": 0.2, "formation_energy_eV_per_atom": -0.741, "structure_is_from": "the Materials Project"}], "energy_above_that_mixture_meV_per_atom": 42}, "notes_on_the_results": {"notes": ["Through its 6 Br, Eu shares edges with 2 Eu and 6 In, and corners with 2 Eu (Eu–Br–Eu 136°) and 4 In. Through its 8 Br, In shares faces with 2 In, edges with 6 Eu and 4 In, and corners with 4 Eu.", "The formation energy is relative to distorted bcc Eu (antiferromagnetic in r²SCAN+rVV10), fcc In and solid Br₂.", "The magnetic order is undecided, since the lowest states are too close to rank with confidence.", "The gap depends on the order: in r²SCAN+rVV10 and on the same k-points, another state, with opposed spins and no net moment, has a gap that is 0.08 eV wider.", "The band gap is direct, at the zone-boundary point k = (0, 1, 0). Both edges of the gap belong to the majority spin. The valence bands are as high at Γ, to within 0.01 eV. r²SCAN puts europium's filled 4f states too high, so the real gap may be much wider than r²SCAN's. Here k is in the reciprocal axes of the conventional cell."], "on_the_method": {"known_error": "On compounds with a large volume per atom in our tests, it missed measured formation enthalpies by 0.06 eV per atom and volumes by 1.7% on average. Its competing phases and elements may have used any of our builds. Put on one zero, their energies agreed within 0.13 meV per atom in nine of ten, but about one magnetic run in fifty ended in another state."}}, "run_times": {"relaxation_and_ground_state": ["The learned potential PET-OMat, first guess at the structure, which DFT may not use (10 atoms): 8 s on 4 vCPUs (Intel Xeon).", "r²SCAN+rVV10 single point, 3 runs (10 atoms, spin-polarised): from 16 s (24 k-points) to 29 s (80 k-points, light settings) on 4 vCPUs (Intel Xeon), summing to 71 s.", "r²SCAN+rVV10 single point, 10 runs (spin-polarised): from 11 s (10 atoms, 81 k-points, light settings) to 39 s (20 atoms, 48 k-points, light settings) on 16 vCPUs (Intel Xeon), summing to 3.1 min.", "r²SCAN+rVV10 relaxation, 5 runs (spin-polarised): from 11 s (10 atoms, 160 k-points, 2 steps) to 33 s (20 atoms, 80 k-points, 2 steps) on 16 vCPUs, summing to 1.8 min.", "r²SCAN+rVV10 single point with band energies, 2 runs (10 atoms, 160 k-points, spin-polarised): 22 s (bands at 71 k-points) and 24 s (bands at 15 k-points) on 16 vCPUs (Intel Xeon).", "Together these used 95 vCPU-minutes."]}}